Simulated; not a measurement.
{"formula": "Sr3CaI2Br6", "space_group": "C2/m", "property": "Bader charges", "method": {"name": "r²SCAN+rVV10, with Bader's analysis of the density", "program": "our DFT code", "known_error": "In our tests on over 100 crystals, our DFT code's and VASP's mean charges of an element differed by 0.01 e in the median, and by about 0.3 e at most, in perchlorates, where our DFT code's match a calculation with all the electrons."}, "notes": ["A Bader charge is not an oxidation state: in a salt it's usually smaller, and in an alloy it also counts how the atoms share the space.", "Our own script averages the atoms' charges, and gives any maximum of the density on a bond between two like atoms of a non-metal or metalloid to those atoms.", "The values leave out spin–orbit coupling.", "The remaining notes are on the crystal's structure and ground state.", "The gap of a halide in r²SCAN+rVV10 is typically 25 to 35% too narrow, by our tests.", "With spin–orbit coupling a gap in r²SCAN+rVV10 is usually too narrow, so it needn't be nearer the real one than the gap without."], "values": {"mean_charges_e": {"Sr": 1.58, "Ca": 1.58, "I": -0.76, "Br": -0.8}, "mean_basin_volumes_Å3": {"Sr": 19.9, "Ca": 14.1, "I": 56.1, "Br": 44.8}}, "structure": {"cell": {"a": 15.48, "b": 8.807, "c": 6.786, "beta": 93.92}, "sites": [["Sr", "2a", 0, 0, 0], ["Sr", "4f", 0.25, 0.25, 0.5], ["Ca", "2d", 0, 0.5, 0.5], ["I", "4i", 0.1828, 0, 0.8001], ["Br", "4i", 0.3356, 0, 0.2755], ["Br", "8j", 0.0742, 0.2585, 0.2652]], "relaxed_in": "r²SCAN+rVV10", "starting_structure": "a calculated one from the Alexandria database"}, "ground_state": {"method": "r²SCAN+rVV10", "program": "our DFT code", "energy_above_hull_meV_per_atom": 70, "magnetic_order": "none"}, "run_times": {"this_property": ["Our DFT code, r²SCAN+rVV10 single point with Bader charges (12 atoms, 90 k-points): 7 s on 16 vCPUs (AMD EPYC)."]}}